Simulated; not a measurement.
{"formula": "Ag5Au2In", "space_group": "Pbam", "property": "plasma frequency and Fermi velocity", "method": {"name": "r²SCAN", "program": "The DFT code and BoltzTraP2 26.3.1", "known_error": "In our tests on 28 metals, its plasma frequencies missed the measured ones by 13% in the median and were mostly too high, most of all in the magnets Fe and FeSn, at 1.7 and 2.6 times the measured."}, "notes": ["BoltzTraP2 interpolated the bands from 6182 irreducible k-points. The sums over the Fermi surface are at 300 K, without spin–orbit coupling. The plasma frequency is Drude's, unscreened. All electrons are taken to have one mean free path λ, which isn't calculated. Correlations that make electrons heavier are left out."], "structure": {"cell": {"a": 5.866, "b": 11.736, "c": 4.145}, "sites": [["Ag", "2a", 0, 0, 0], ["Ag", "4g", 0.0159, 0.2497, 0], ["Ag", "4h", 0.234, 0.8711, 0.5], ["Au", "4h", 0.2407, 0.624, 0.5], ["In", "2c", 0, 0.5, 0]], "relaxed_in": "r²SCAN", "starting_structure": "a calculated one from the Alexandria database"}, "values": {"plasma_frequency_eV": 6.91, "rms_fermi_velocity_1e5_m_per_s": 11.3, "resistivity_times_mean_free_path_1e-16_ohm_m2": 12.2, "lowest_plasma_frequency_eV": 6.56, "highest_plasma_frequency_eV": 7.23, "resistivity_times_mean_free_path_along_best_axis_1e-16_ohm_m2": 11.2, "resistivity_times_mean_free_path_along_worst_axis_1e-16_ohm_m2": 13.2}, "ground_state": {"method": "r²SCAN", "program": "dft", "energy_above_hull_meV_per_atom": 12, "magnetic_order": "none"}, "notes_on_the_results": {"notes": ["The plasma frequency is 7.23 eV along c, 6.94 along b and 6.56 along a, with a root mean square of 6.91. On their own k-mesh, these sums have 0.26 states per eV and atom at the Fermi level.", "The resistivity times λ is 11.2 × 10⁻¹⁶ Ω m² along c, 12.4 along b and 13.2 along a, with a harmonic mean of 12.2."]}, "run_times": {"this_property": ["r²SCAN single point with band energies, 27 runs (16 atoms, 180 k-points): from 10 s (bands at 56 k-points) to 84 s (bands at 320 k-points) on 16 vCPUs, summing to 20 min.", "BoltzTraP2, band interpolation and Boltzmann transport, 5 runs (16 atoms): from 16 s (10 bands, 350 irreducible k-points) to 42 s (10 bands, 2,208 irreducible k-points) on 4 vCPUs (Intel Xeon), summing to 2.0 min.", "BoltzTraP2, band interpolation and Boltzmann transport (16 atoms, 10 bands, 6,182 irreducible k-points): 2.3 min on 32 vCPUs (AMD EPYC).", "Together these used 6.7 vCPU-hours."]}}